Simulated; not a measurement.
{"step": "SiH4* → SiH3* + H*", "covered_by": "F*, 12 in the cell, or 11.8 a nm²", "face": "Ru(0001)", "about": "Part of a network of reactions for the thermal atomic layer deposition of Ru on itself. The slab was cut from the crystal at rev-vdW-DF2's lattice (a = 2.711, c = 4.276 Å), and is 6.4 Å thick, with its lowest 50% of atoms held. In rev-vdW-DF2's tests of this slab with Cl, CO and an adatom, a finer k-mesh than the energies' moved an energy of adsorption by up to 0.01 eV (0.5%), a wider cell (where the site was the same) by 0.01 eV (0.6%), and more held layers by 0.07 eV (3.3%), where the percentages are of those energies' mean size.", "method": "Plane-wave PAW DFT in our DFT code. rev-vdW-DF2 made the structures and vibrations, from starts that learned potentials proposed, and r²SCAN+rVV10, optB88-vdW and RPBE are single points on those structures. optB88-vdW is close kin to rev-vdW-DF2, so their agreement shows little. RPBE has no dispersion, so it binds large fragments too weakly, to the slab and to each other. A star marks what is adsorbed. Energies are electronic, with no zero-point energy unless they say so. PET-MAD ran with D3 dispersion. The slab is Ru64, with its lowest 32 atoms held, in a cell of 1.02 nm² by 22.5 Å, with a dipole correction. Its k-mesh is 2×2 shifted for structures and 3×3 shifted for energies, which are extrapolated from a Gaussian smearing of 0.2 eV. Each energy had a search for lower electronic states. rev-vdW-DF2's also tested for a magnet, and the other methods have spin only where it found one. In a bond or a structure the slab's atoms are marked (s) and the layer's (l), and z is from the slab's highest atom under the layer alone. Atoms count as bonded within 1.22 times the sum of their covalent radii plus 0.1 Å, and hollows of different stacking aren't told apart. Wavenumbers are with the slab held still, so by the reduced mass the stretch of a bond to one of its atoms is too low, by up to about half where that atom is much the lighter. The layer is held still too, so the stretch of a heavy atom's bond to one of its light atoms can be several times too low. The layer's copies are spectators, and whatever the equation names is added to them. Every structure has that same count, which stay whole on the slab but are arranged anew, and its energy is taken against the layer alone, as its own search arranged it, which needn't be the lowest way. What is added can squeeze the spectators into the rest of a small cell, which can cost more than on a wide face at this coverage. Only a metal atom that is added, bare or in a complex, may bond to spectators, and not if one of its ligands is their like. Any other bond to one counts as another species, and so as another step. Whether such a layer would form, or last at a process's temperature, isn't tested here. Each reactant and product is at its lowest found, in a cell of its own with the whole layer. But SiH4* was sought by landing the free molecule, so a lower form may lie behind a barrier. A path may pass through such a form, and the values still count from the given one.", "the_layer_alone_in_rev-vdW-DF2": {"copies_by_their_bonds": {"F to 3 Ru": 8, "F to 1 Ru": 4}}, "search": "The learned potential PET-MAD began 18 scans and 40 guesses with the bonds half made, tried tops in 32 further arrangements of the spectators, and refined the lowest. DFT tried 3 of its lowest paths, and a lower one may exist. Moves between sites, of the spectators too, are taken to be faster than the step.", "known_errors": ["Against 15 barriers of small molecules on Ru, Rh, Ir and NiAl, derived from measurements (three are those of functionals that match molecular beams, one of them RPBE), the mean absolute error was 0.41 eV (46% of the mean size) in rev-vdW-DF2, 0.50 (55%) in r²SCAN+rVV10, 0.35 (39%) in optB88-vdW and 0.16 (18%) in RPBE. On average rev-vdW-DF2 put the 7 from the gas 0.56 eV (77%) too low, the 5 splittings on the surface 0.29 eV (31%) too low and the 3 recombinations 0.28 eV (22%) too high. In rev-vdW-DF2, 29 differences between them of over 0.2 eV (0.87 on average) were 58% off, and 86% had the right sign. So rev-vdW-DF2 missed our pass mark (0.2 eV and 25%, with differences under 50% off and 85% right in sign). RPBE met it. Trends between faces are barely tested. No measured case had a halogen, a precursor or a large ligand, or was on Mo or a silicide.", "That check is of clean faces. Among spectators only two values were checked, water's binding among O on Ru and CO's barrier to burning among O on Rh (with 0.44 of a layer, against the measured 0.5), and the mean absolute error was 0.18 eV (20% of the mean size) in rev-vdW-DF2, 0.33 (37%) in r²SCAN+rVV10, 0.18 (21%) in optB88-vdW and 0.27 (30%) in RPBE. These are too few for a pass.", "A lower arrangement may exist. A fragment that is no step's reactant has seldom had such a start.", "Of 161 random states and tops on covered faces, a search twice as long from another seed found one lower by over 0.1 eV for 29 (18%), by 1.12 eV at most, and only a higher one for 25. It found one for 1 of the 2 that had none.", "In 14 random cases with no spin in the narrower cells, VASP's r²SCAN+rVV10 gave the saddles' heights over their two ends within 0.008 eV of this program's on average (1.0% of their mean size), and 0.04 eV at worst."], "outcome": "The top is a saddle that was converged on DFT's forces, with a negative curvature along its mode. DFT relaxations from its two sides gave the structures before and after it. Those could stop at 0.05 eV/Å, so either may be a shelf and no true minimum.", "top_above_the_reactants_eV": {"covered": {"r²SCAN+rVV10": 0.75, "optB88-vdW": 0.89, "RPBE": 1.23}}, "top_above_the_free_molecule_eV": {"covered": {"r²SCAN+rVV10": -0.49, "optB88-vdW": 0.06, "RPBE": 1.22, "signs": "differ"}}, "top_above_the_products_eV": {"covered": {"r²SCAN+rVV10": 0.43, "optB88-vdW": 0.87, "RPBE": 1.38}}, "reaction_energy_eV": {"covered": {"rev-vdW-DF2": -0.01, "r²SCAN+rVV10": 0.31, "optB88-vdW": 0.02, "RPBE": -0.15, "range": "0.46 eV, 376% of their mean size (0.32 eV without RPBE)", "signs": "differ, but only by RPBE's"}}, "rates": {"about": "By transition-state theory, at kT/h over the highest in free energy of the top and the two sides, with no tunnelling, diffusion or count of equivalent paths. Where two fragments meet, a constant is per site, and is to be multiplied by both coverages. The adsorbate's atoms vibrate harmonically on a rigid slab, with imaginary modes and those under 50 cm⁻¹ raised to that, which understates the entropy of what is loosely bound. They leave out the layer's own vibrations and the entropy of its arrangements.", "°C": [200, 300, 400], "forward": {"rev-vdW-DF2_zero_point_change_to_the_top_eV": -0.07, "rev-vdW-DF2_prefactor_over_the_top_at_300_°C_per_s": "1.5e+13", "log10_rate_constant_per_s": {"rev-vdW-DF2": [3.0, 4.8, 6.1], "r²SCAN+rVV10": [5.8, 7.2, 8.1], "optB88-vdW": [4.3, 6.0, 7.1], "RPBE": [0.7, 2.9, 4.5], "range": [5.1, 4.3, 3.6], "range_without_RPBE": [2.8, 2.4, 2.0]}}, "backward": {"rev-vdW-DF2_zero_point_change_to_the_top_eV": -0.04, "rev-vdW-DF2_prefactor_over_the_top_at_300_°C_per_s": "2.2e+13", "log10_rate_constant_per_s": {"rev-vdW-DF2": [2.7, 4.7, 6.0], "r²SCAN+rVV10": [9.0, 9.9, 10.5], "optB88-vdW": [4.4, 6.0, 7.2], "RPBE": [-1.1, 1.5, 3.3], "range": [10.1, 8.4, 7.2], "range_without_RPBE": [6.3, 5.2, 4.5]}}, "from_the_gas": {"about": "Of an ideal gas that is trapped at every collision, and then either leaves or takes this step, on 15 sites a nm². It assumes a free way to where the path begins, which may be a ready hole in the layer, so the real chance may be orders of magnitude lower.", "collisions_per_site_and_s_at_10_Pa": [14000.0, 13000.0, 12000.0], "log10_chance_per_collision_if_the_way_in_is_free": {"rev-vdW-DF2": [-2.3, -2.4, -2.4], "r²SCAN+rVV10": [0.0, 0.0, -0.1], "optB88-vdW": [-3.8, -3.6, -3.4], "RPBE": [-16.2, -13.8, -12.1], "range": [16.2, 13.8, 12.0], "range_without_RPBE": [3.8, 3.6, 3.3]}}}, "in_rev-vdW-DF2": {"apart": {"SiH4*": "Si to 3 Ru; H to 1 Ru (×3)", "H*": "H to 3 Ru", "SiH3*": "Si to 3 Ru; H to 1 Ru (×2)"}, "along_the_path": {"before": {"eV_against_the_top_on_the_structures_mesh": -0.1, "parting_Si1–H5_Å": 1.7, "bonded": "Si to 2 Ru; H to 1 Ru (×2)"}, "top": {"eV_against_the_top_on_the_structures_mesh": 0.0, "parting_Si1–H5_Å": 2.08, "bonded": "Si to 2 Ru; H to 1 Ru (×2)"}, "after": {"eV_against_the_top_on_the_structures_mesh": -0.02, "parting_Si1–H5_Å": 2.4, "bonded": "Si to 2 Ru; H to 1 Ru; H to 2 Ru"}}, "at_the_top": {"bonds_to_the_slab_Å": {"Si1–Ru(s)": [2.43, 2.55], "H4–Ru(s)": [1.74], "H5–Ru(s)": [1.67]}, "own_bonds_Å": {"Si1–H2": 1.49, "Si1–H3": 1.49, "Si1–H4": 1.69}, "bader_charge_e": 0.31, "bader_charges_e": {"Si1": 2.03, "H2": -0.59, "H3": -0.58, "H4": -0.41, "H5": -0.14}, "work_function_eV": {"the_layer_alone": 7.5, "with_it": 6.88}, "wavenumbers_cm-1": "300i 124 177 295 366 478 548 625 681 916 1199 1541 1743 2168 2191", "to_the_nearest_spectators_Å": ["H4–F(l) 2.42", "H5–F(l) 2.91", "H5–F(l) 2.97"], "structure_Å": "Si1 0.00 0.00 2.09; H2 -0.13 1.21 2.95; H3 0.25 -1.22 2.91; H4 -1.63 -0.24 1.69; H5 1.69 0.96 1.33; Ru(s) -1.41 -0.05 -0.03; Ru(s) 1.25 0.05 0.00; F(l) -3.53 1.24 1.60; F(l) 4.57 1.22 1.54; F(l) 3.15 3.53 1.62"}}, "doubts": ["The barrier to getting through the layer from the gas has no estimate here, and may be what limits this step.", "Some of these results are doubtful; see the notes after them."], "notes_on_the_results": {"doubts": ["In rev-vdW-DF2 2 of 4 starts of SiH3* didn't stay as they were. The lowest of those bonded to a spectator, or changed or pushed off one, 1.42 eV below the given state, which may be short-lived.", "In rev-vdW-DF2 the minimum just after the top is shallow, and lies about 1.01 eV above the products' own states. The way on from there wasn't followed, so the barrier may be too low."]}, "run_times": ["a search for a fragment's layers with the learned potential PET-MAD (88 atoms): 1,569 s on 16 vCPUs (AMD EPYC).", "anneals by molecular dynamics, and relaxations with a learned potential, and not DFT (76 atoms): 120 s on one shared H100.", "relaxations with a learned potential, and not DFT (76 atoms): 2 s on one shared H100.", "rev-vdW-DF2 relaxation of a slab in our DFT code, 5 runs (76 atoms): 44 to 132 s each on 16 vCPUs (AMD EPYC, Intel Xeon).", "rev-vdW-DF2 single point on a slab in our DFT code, with a search for lower electronic states, 3 runs (76 to 81 atoms): 32 to 388 s each on 16 vCPUs (AMD EPYC, Intel Xeon).", "a search for a fragment's poses with the learned potential PET-MAD (69 atoms): 114 s on 16 vCPUs (AMD EPYC).", "a search for a fragment's poses among spectators with the learned potential PET-MAD (81 atoms): 497 s on 16 vCPUs (AMD EPYC).", "a search for a step's saddles with the learned potential PET-MAD (81 atoms): 902 s on 16 vCPUs (Intel Xeon).", "rev-vdW-DF2 search for a saddle and its ends in our DFT code, with the learned potential PET-MAD choosing the steps (81 atoms): 1,992 s on 16 vCPUs (Intel Xeon).", "r²SCAN+rVV10 single point on a slab in our DFT code, with a search for lower electronic states, 2 runs (76 to 81 atoms): 122 to 191 s each on 16 vCPUs (AMD EPYC, Intel Xeon).", "optB88-vdW single point on a slab in our DFT code, with a search for lower electronic states, 2 runs (76 to 81 atoms): 39 to 49 s each on 16 vCPUs (AMD EPYC).", "RPBE single point on a slab in our DFT code, with a search for lower electronic states, 2 runs (76 to 81 atoms): 35 to 55 s each on 16 vCPUs (AMD EPYC, Intel Xeon).", "rev-vdW-DF2 force constants of an adsorbate by finite differences in our DFT code (81 atoms): 441 s on 16 vCPUs (Intel Xeon)."]}